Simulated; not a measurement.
{"formula": "BaRuAsF", "space_group": "P4/nmm", "property": "band gap", "method": {"name": "HSE06, without phonons or spin–orbit coupling", "program": "dft", "known_error": "In our tests HSE06 closed several narrow gaps, of up to 0.3 eV, and an optical one of 0.75 eV. A zero can also be false where the real crystal has a lower symmetry."}, "notes": ["The calculation keeps the crystal's symmetry, so it could miss a gap that needs orbitals or charges to order, or atoms to pair."], "values": {"band_gap_eV": 0.0}, "structure": {"origin_choice": 2, "cell": {"a": 4.196, "c": 9.34}, "sites": [["Ba", "2c", 0.25, 0.25, 0.3313], ["Ru", "2a", 0.75, 0.25, 0], ["As", "2c", 0.25, 0.25, 0.8675], ["F", "2b", 0.75, 0.25, 0.5]], "relaxed_in": "r²SCAN", "starting_structure": "a calculated one from the Alexandria database"}, "ground_state": {"method": "r²SCAN", "program": "dft", "energy_above_hull_meV_per_atom": 0, "band_gap_eV": 0.0, "magnetic_order": "none"}, "run_times": {"this_property": ["HSE06 single point with band energies (8 atoms, 147 k-points, bands at 3 k-points): 80 s on 16 vCPUs (AMD EPYC).", "HSE06 single point (8 atoms, 147 k-points): 38 s on 16 vCPUs (AMD EPYC).", "Together these used 31 vCPU-minutes."]}}